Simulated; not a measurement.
{"formula": "CuTaO3", "space_group": "R-3", "property": "refractive index and optical absorption", "method": {"name": "r²SCAN by independent particles, moved to HSE06's gap, without excitons, local fields, phonons or spin–orbit coupling", "program": "dft", "known_error": "In our tests on 54 crystals with direct gaps over 1.2 eV, it missed the refractive index measured below the gap by 3% on average, while Abbe numbers were about a quarter too high, and absorption near the edge was often only half the measured."}, "notes": ["The onsets share the error of HSE06's gap. In our tests on 25 oxides of early transition metals to which it gave 2 to 4 eV, HSE06 missed the measured gap, mostly an edge of absorption, by 0.4 eV on average, and was usually too wide.", "Coordinates of k are in the reciprocal axes of the conventional cell.", "The remaining notes are on the crystal's structure and ground state.", "r²SCAN binds monovalent Cu in oxides too weakly against divalent Cu and the metal, by about 0.1 eV for each Cu atom in our test against measurement. So it makes Cu₂O unstable against CuO and Cu, though the real one is stable.", "r²SCAN puts Cu's and Ag's filled d levels too high, so such a compound's gap is typically 0.8 to 1.5 eV too narrow, and can close."], "caution": "The crystal's structure or ground state is in some doubt; see the notes after the results.", "structure": {"cell": {"a": 5.281, "c": 14.358}, "sites": [["Cu", "6c", 0, 0, 0.12], ["Ta", "6c", 0, 0, 0.3475], ["O", "18f", 0.012, 0.3749, 0.9242]], "relaxed_in": "r²SCAN", "starting_structure": "a calculated one from the Open Quantum Materials Database"}, "values": {"refractive_index_at_long_wavelengths": 2.42, "electronic_permittivity": 5.88, "refractive_index_at_589_nm": 2.62, "refractive_index_at_589_nm_by_polarisation": {"across c": 2.69, "along c": 2.48}, "birefringence_at_long_wavelengths": 0.181, "birefringence_at_589_nm": 0.216, "abbe_number": 7.5, "onset_of_direct_absorption_at_1_per_μm_eV": 2.99, "onset_above_band_gap_eV": 0.01, "onset_of_direct_absorption_at_10_per_μm_eV": 3.1, "direct_absorption_at_589_nm_per_μm": 0, "efficiency_of_an_ideal_solar_cell_0.5_μm_thick_by_direct_absorption_percent": 4.7}, "ground_state": {"method": "r²SCAN", "program": "dft", "energy_above_hull_meV_per_atom": 146, "magnetic_order": "none"}, "notes_on_the_results": {"notes": ["Every transition is moved up by 1.31 eV, which makes the least direct gap 2.98 eV, as in HSE06. That is also its band gap.", "The transition across r²SCAN's least direct gap, at a point near k = (0.09, 0.4, 0.4), is weak: its Kane energy 2|p|²/m is 0.04 eV, as a mean over polarisations (0.05 across c and 0.01 along c). No transition at that point up to 3.0 eV higher has a mean Kane energy of 1 eV.", "The polarisations' onsets lie close together: their spread, from where one reaches 1 per μm to where all do, is 0.02 eV.", "Up to 10 eV, the mean ε₂, smoothed by 0.1 eV, has peaks of 9.7 at 4.0 eV and 6.1 at 7.5 eV.", "Sunlight (AM1.5G) offers 2.0 mA/cm² above the band gap of 2.98 eV, of which a film 500 nm thick on a mirror, with no reflection at its front, absorbs 1.9. With only the radiative loss of a perfect absorber with that gap, a film's efficiency would be 4.7%.", "The remaining notes are on the crystal's structure and ground state.", "Another structure of this formula, one from the Materials Project in space group C2/m, lies 104 meV per atom below the crystal."]}, "run_times": {"this_property": ["HSE06 single point with band energies (10 atoms, 98 k-points, bands at 8 k-points): 22 s on 16 vCPUs (AMD EPYC).", "r²SCAN single point with independent-particle optics (10 atoms, 162 k-points, 81-point k-mesh for the optics, 88 bands, k·p interpolation between the k-points): 32 s on 4 vCPUs (AMD EPYC).", "r²SCAN single point with independent-particle optics (10 atoms, 162 k-points, 1 k-point for the optics, 25 empty bands): 10 s on 4 vCPUs (AMD EPYC).", "Together these used 8.7 vCPU-minutes."]}}